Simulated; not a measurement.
{"formula": "Mg3Si4O10(O2)", "space_group": "Cc", "property": "one free layer's structure and bands, and the energy to peel it off the crystal", "method": {"name": "r²SCAN+rVV10, with HSE06 for the gap that is marked so", "program": "dft", "known_error": "In our tests its exfoliation energies lay within the wide scatter of measurements for three crystals and 35% under the one measurement for a fourth, the gaps of 11 monolayers were on average a fifth narrower than tunnelling spectra give on a substrate (which itself narrows them), and the ionisation energies of three dichalcogenides were within 0.15 eV of the usual values on a substrate, so that with the narrow gaps their affinities came out 0.4 to 0.6 eV too large, while wide-gap BN's ionisation energy was 1.5 eV too small. Those tests were all without HSE06."}, "notes": ["The layer's values leave out spin–orbit coupling.", "The shortest contact between the crystal's layers is O–O.", "The layer was relaxed with about 14 Å of vacuum between its images, keeping its symmetry, and wasn't tested for distortions or unstable vibrations. Its cell is converged to about 0.3% by its stress, with any steps made between relaxations in fixed cells.", "The space group and the ground state are the bulk crystal's, as are the sizes of the errors in the later notes, though their warnings about the method hold for the layer too.", "The remaining notes are on the crystal's structure and ground state.", "The gap in r²SCAN+rVV10 is typically 20 to 30% too narrow, by our tests."], "caution": "Some of these results are doubtful; see the notes after them.", "structure": {"free_layer": {"layer_group_in_its_standard_setting": "c2/m11", "cell": {"a": 5.173, "b": 5.383, "gamma": 118.72}, "columns": ["element", "x", "y", "height_Å"], "atoms": [["Mg", 0.1868, 0.3736, 0.0], ["Mg", 0.5, 0.0, 0.0], ["Mg", 0.8132, 0.6264, 0.0], ["Si", 0.4872, 0.6715, -2.772], ["Si", 0.8156, 0.3285, -2.772], ["Si", 0.1844, 0.6715, 2.772], ["Si", 0.5128, 0.3285, 2.772], ["O", 0.1515, 0.4913, -3.311], ["O", 0.6603, 0.5087, -3.311], ["O", 0.6398, 0.0, -3.273], ["O", 0.482, 0.6696, -1.139], ["O", 0.8124, 0.3304, -1.139], ["O", 0.0917, 0.0, -0.631], ["O", 0.9083, 0.0, 0.631], ["O", 0.1876, 0.6696, 1.139], ["O", 0.518, 0.3304, 1.139], ["O", 0.3602, 0.0, 3.273], ["O", 0.3397, 0.4913, 3.311], ["O", 0.8485, 0.5087, 3.311]], "relaxed_in": "r²SCAN+rVV10"}, "bulk_crystal": {"cell": {"a": 5.391, "b": 9.093, "c": 18.757, "beta": 96.66}, "sites": [["Mg", "4a", 0, 0.0072, 0], ["Mg", "4a", 0.0324, 0.3366, 0.4999], ["Mg", "4a", 0.0645, 0.3197, 0.9993], ["Si", "4a", 0.2662, 0.4951, 0.6488], ["Si", "4a", 0.2667, 0.1689, 0.1485], ["Si", "4a", 0.2973, 0.3421, 0.3508], ["Si", "4a", 0.2989, 0.3219, 0.8509], ["O", "4a", 0.029, 0.2681, 0.3228], ["O", "4a", 0.0308, 0.2465, 0.8239], ["O", "4a", 0.2314, 0.4937, 0.5611], ["O", "4a", 0.2348, 0.1715, 0.061], ["O", "4a", 0.2647, 0.3371, 0.1776], ["O", "4a", 0.2527, 0.1322, 0.5338], ["O", "4a", 0.3124, 0.0405, 0.4657], ["O", "4a", 0.2999, 0.4896, 0.8219], ["O", "4a", 0.3286, 0.3446, 0.4383], ["O", "4a", 0.3342, 0.3207, 0.9386], ["O", "4a", 0.5341, 0.4194, 0.6762], ["O", "4a", 0.5352, 0.0952, 0.1762]], "relaxed_in": "r²SCAN+rVV10", "starting_structure": "a calculated one from the Alexandria database"}}, "values": {"exfoliation_energy_meV_per_Å2": 9.1, "exfoliation_energy_meV_per_atom": 12, "exfoliation_energy_without_relaxing_the_layer_meV_per_Å2": 14.3, "layer_band_gap_eV": 3.93, "layer_gap_is_direct": true, "layer_valence_top_at": "Γ", "layer_conduction_bottom_at": "Γ", "layer_band_gap_hse06_eV": 5.67, "layer_ionisation_energy_eV": 7.84, "layer_electron_affinity_eV": 3.91, "layer_magnetic_order": "none", "layer_thickness_between_outermost_nuclei_Å": 6.62, "layer_strain_when_freed_percent": {"least": -2.4, "greatest": 2.1}, "layer_spacing_in_the_crystal_Å": 9.32, "shortest_contact_between_layers_Å": 3.03}, "ground_state": {"method": "r²SCAN+rVV10", "program": "dft", "energy_above_hull_meV_per_atom": 118, "magnetic_order": "none"}, "notes_on_the_results": {"notes": ["Where the edges lie is less sure than the gap, since other valleys may come close.", "In HSE06, by the DFT code, at the same positions and without spin–orbit coupling, the layer's gap is 5.67 eV, direct or nearly so. The crystal's gap in HSE06 is 5.52 eV.", "The remaining notes are on the crystal's structure and ground state.", "Another structure of this formula, one from the Materials Project in space group P-1, lies 7 meV per atom below the crystal."]}, "run_times": {"this_property": ["r²SCAN+rVV10 single point, 8 runs: from 13 s (19 atoms, 25 k-points, cell with vacuum) to 94 s (38 atoms, 50 k-points) on 4 vCPUs, summing to 6.3 min.", "r²SCAN+rVV10 relaxation in a fixed cell, 6 runs (19 atoms, 25 k-points, cell with vacuum): from 15 s (4 steps) to 65 s (5 steps) on 4 vCPUs, summing to 3.1 min.", "r²SCAN+rVV10 single point with band energies, 2 runs (19 atoms, 25 k-points, cell with vacuum): 9 s (bands at 10 k-points) and 15 s (bands at 55 k-points) on 16 vCPUs (AMD EPYC).", "HSE06 single point with band energies (19 atoms, 12 k-points, bands at 2 k-points, cell with vacuum): 37 s on 16 vCPUs (AMD EPYC).", "HSE06 single point (38 atoms, 12 k-points): 25 s on 16 vCPUs (AMD EPYC).", "Together these used 61 vCPU-minutes."]}}